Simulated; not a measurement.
{"formula": "BaSi2O2N2", "space_group": "Cmc2_1", "property": "electric field gradients and quadrupole couplings", "method": {"name": "r²SCAN", "program": "dft", "known_error": "In our tests on 74 crystals, 83 quadrupole couplings of various elements lay typically 10% from the measured ones, and within 25% four times in five, though small ones can be far off."}, "notes": ["The gradients are for atoms at rest. Vzz is the tensor's principal value of largest size. A coupling is the size of eQVzz/h, for the isotope's tabulated quadrupole moment Q (Stone, IAEA, INDC(NDS)-0833, 2021).", "The remaining notes are on the crystal's structure and ground state.", "The gap in r²SCAN is typically 20 to 30% too narrow, by our tests."], "values": {"sites": {"Ba": {"Vzz_1e21_V_per_m2": 11.1, "asymmetry": 0.63, "isotope": "137Ba", "quadrupole_coupling_size_MHz": 63.1, "highest_NQR_line_MHz": 33.6}, "Si": {"Vzz_1e21_V_per_m2": -2.0, "asymmetry": 0.45}, "O": {"Vzz_1e21_V_per_m2": 3.01, "asymmetry": 0.4, "isotope": "17O", "quadrupole_coupling_size_MHz": 1.86, "highest_NQR_line_MHz": 0.543}, "N": {"Vzz_1e21_V_per_m2": -3.62, "asymmetry": 0.07, "Vzz_axis": "at 84° to its shortest bond (to Si)", "isotope": "14N", "quadrupole_coupling_size_MHz": 1.79, "highest_NQR_line_MHz": 1.38}}}, "structure": {"cell": {"a": 14.407, "b": 5.333, "c": 4.834}, "sites": [["Ba", "4a", 0, 0.2442, 0], ["Si", "8b", 0.1999, 0.3386, 0.4469], ["O", "8b", 0.0932, 0.2618, 0.5014], ["N", "8b", 0.2207, 0.3676, 0.0927]], "relaxed_in": "r²SCAN", "starting_structure": "a calculated one from the Alexandria database"}, "ground_state": {"method": "r²SCAN", "program": "dft", "energy_above_hull_meV_per_atom": 0, "magnetic_order": "none"}, "notes_on_the_results": {"notes": ["Among the atoms of N, Vzz lies along 4 different directions.", "By Löwdin's projections, N's p orbital along the axis of Vzz holds 1.67 electrons, and the two across it 1.47 each on average. These counts move charge from anions to cations, so they compare only between sites with like neighbours, and to about 0.03 electron. In our tests such counts followed large changes of a gradient, but not always those of about 10%."]}, "run_times": {"this_property": ["r²SCAN single point with electric field gradients (14 atoms, 216 k-points): 15 s on 4 vCPUs (AMD EPYC).", "r²SCAN single point (14 atoms, 216 k-points): 22 s on 4 vCPUs (AMD EPYC).", "Together these used 2.5 vCPU-minutes."]}}